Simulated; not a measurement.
{"formula": "La2S3", "space_group": "Pnma", "property": "sound speeds, the Debye temperature, and rough estimates of the thermal conductivity", "method": {"name": "Christoffel's equation for sound, starting from the crystal as relaxed in LAK", "program": "VASP 6.6.1", "run_in": "LAK", "by_quantity": ["Debye temperature, longitudinal speed of sound, transverse speed of sound: LAK, from the elastic constants"], "in_general": "The elastic constants, from strained cells in the ground state's own method, give the speeds and the Debye temperature. Cahill's model gives the conductivity of a glass, and Slack's formula a rough one for the crystal, with no scattering calculated and the anharmonicity guessed from Poisson's ratio. In our test on 51 measured crystals, with r²SCAN's elastic constants, Slack's was typically off by a factor of 2.6, either way. The ground state's own program gives the stresses. Our own scripts fit the elastic constants to them, and apply the published formulas."}, "values": {"longitudinal_sound_speed_of_a_polycrystal_in_km/s": 4.91, "shear_sound_speed_of_a_polycrystal_in_km/s": 2.59, "Debye_mean_of_the_sound_speeds_in_km/s": 2.89, "highest_sound_speed_in_any_direction_in_km/s": 5.37, "lowest_sound_speed_in_any_direction_in_km/s": 2.17, "acoustic_impedance_of_a_polycrystal_in_MRayl": 23.3, "Debye_temperature_from_the_elastic_constants_in_K": 289, "least_lattice_thermal_conductivity_at_300_K_by_Cahill's_model_in_W/(m_K)": 0.59, "lattice_thermal_conductivity_at_300_K_by_Slack's_formula_in_W/(m_K)": 2.3}, "structure": {"cell": {"a": 7.738, "b": 4.195, "c": 16.156}, "sites": [["La", "4c", 0.1493, 0.25, 0.2043], ["La", "4c", 0.2645, 0.25, 0.9556], ["S", "4c", 0.0144, 0.25, 0.3916], ["S", "4c", 0.1459, 0.25, 0.7805], ["S", "4c", 0.3715, 0.25, 0.5672]], "relaxed_in": "LAK", "starting_structure": "a measured one from the Crystallography Open Database"}, "notes_on_the_results": {"notes": ["Sound, from the elastic constants by VASP's LAK: in a polycrystal 4.91 km/s lengthwise and 2.59 in shear, from a bulk modulus of 71.8 GPa, a shear modulus of 31.9 GPa and a density of 4.74 g/cm³. Its acoustic impedance is 23.3 MRayl.", "The three waves' speeds in km/s are 4.51, 2.75 and 2.66 along a; 5.37, 2.75 and 2.61 along b; 4.71, 2.66 and 2.61 along c. Over all directions they range from 2.17 to 5.37.", "Debye temperature: 289 K, from a mean speed of 2.89 km/s, which is over the single crystal's directions and weights the slowest waves most.", "Cahill's model gives 0.59 W/(m K) at 300 K for the conductivity that its lattice would have as a glass, which is roughly the least that it could have.", "Slack's formula gives 2.3 W/(m K) at 300 K, for 20 atoms in the primitive cell and a Grüneisen parameter of 1.82, which is only guessed from Poisson's ratio, 0.31. No scattering of phonons was calculated."]}, "run_times": {"this_calculation": ["The learned potential PET-OMat, finite-difference Hessian to precondition DFT's relaxation, 7 runs (20 atoms): 10 to 12 s each on 4 vCPUs (AMD EPYC), summing to 78 s.", "VASP, LAK relaxation in a fixed cell for the elastic constants, 7 runs (20 atoms, 36 k-points): from 16 min (3 steps) to 34 min (8 steps) on 16 vCPUs (AMD EPYC), summing to 2.5 h.", "Together these used 41 vCPU-hours."]}}